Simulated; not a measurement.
{"formula": "Ta3Nb4Sn", "space_group": "P4/mmm", "property": "relaxed structure and formation energy", "method": {"name": "r²SCAN", "program": "dft", "known_error": "On alloys and other crystals with few anions or none in our tests, it missed measured formation enthalpies by 0.05 eV per atom and volumes by 1.5% on average. Its competing phases and elements may have used any of our builds. Put on one zero, their energies agreed within 0.13 meV per atom in nine of ten, but about one magnetic run in fifty ended in another state."}, "notes": ["A learned potential took the relaxation's first steps, and DFT finished it. No distortion of lower symmetry was looked for, except any that an order of spins or orbitals brings, so the crystal may be unstable against one.", "The values with spin–orbit coupling rest on a further run, with no atom moved. All the others leave it out.", "The hull is built from a list of measured and predicted phases of these elements, in the same method. Most of those were relaxed by a learned potential and then loosely by DFT, which in a few left the potential's cell as it was.", "In our tests the cohesive energies of 22 transition metals missed by 0.4 eV per atom on average, and a compound carries its elements' errors in proportion.", "The states at the Fermi level are averaged over about 0.1 eV.", "A label such as Ta1 counts that element's sites, in the structure's order.", "The formation energy is relative to bcc Ta, bcc Nb and grey Sn.", "Our list of phases has no other structure of this formula, so none was compared.", "r²SCAN puts grey tin, the reference for Sn, about 0.1 eV per atom too far below white tin, the metal (against the real difference in Mehl et al., arXiv:2010.07168). So a metal's formation energy can be about 0.1 eV too high for each Sn atom, as our fit to measured intermetallics also finds, with a wide scatter. That changes its energy above the hull only where elemental Sn is a competing phase."], "values": {"formation_energy_eV_per_atom": -0.044, "energy_above_hull_meV_per_atom": 93, "cohesive_energy_eV_per_atom": 6.65, "band_gap_eV": 0.0, "states_at_fermi_level_per_eV_per_atom": 0.93, "unenhanced_sommerfeld_coefficient_mJ_per_K2_per_mol_of_atoms": 2.2, "density_g_per_cm3": 11.62, "volume_Å3_per_atom": 18.45, "magnetic_order": "none", "formation_energy_with_spin_orbit_eV_per_atom": -0.046, "band_gap_with_spin_orbit_eV": 0.0, "states_at_fermi_level_with_spin_orbit_per_eV_per_atom": 0.93, "dimensions_of_bonding": 3, "is_polar": false, "nearest_neighbours_Å": {"Ta–Nb": 2.84, "Nb–Sn": 2.93}, "neighbours": {"Ta1": "8 Nb at 2.84 Å and 6 Ta (2 at 3.31 and 4 at 3.34 Å)", "Ta2": "8 Nb at 2.93 Å, 2 Ta at 3.31 Å and 4 Sn at 3.34 Å", "Ta3": "8 Nb at 2.84 Å, 2 Sn at 3.31 Å and 4 Ta at 3.34 Å", "Nb": "6 Ta (4 at 2.84 and 2 at 2.93 Å), 2 Sn at 2.93 Å and 6 Nb (1 at 3.16, 4 at 3.34 and 1 at 3.46 Å)", "Sn": "8 Nb at 2.93 Å and 6 Ta (2 at 3.31 and 4 at 3.34 Å)"}, "lowest_mixture_of_other_formulas": [{"formula": "TaNb12Sn3", "space_group": "Pmmm", "share_of_atoms": 0.667, "formation_energy_eV_per_atom": -0.199, "structure_is_from": "Alexandria"}, {"formula": "Ta", "space_group": "P-42_1m", "share_of_atoms": 0.333, "formation_energy_eV_per_atom": -0.01, "lies_below_the_elements_reference": true, "structure_is_from": "the Materials Project"}], "energy_above_that_mixture_meV_per_atom": 93}, "structure": {"cell": {"a": 4.722, "c": 6.62}, "sites": [["Ta", "1a", 0, 0, 0], ["Ta", "1b", 0, 0, 0.5], ["Ta", "1c", 0.5, 0.5, 0], ["Nb", "4i", 0, 0.5, 0.239], ["Sn", "1d", 0.5, 0.5, 0.5]], "relaxed_in": "r²SCAN", "before_relaxation": {"source": "a calculated one from the Alexandria database", "space_group": "P4/mmm", "cell": {"a": 4.747, "c": 6.628}, "sites": [["Ta", "1a", 0, 0, 0], ["Ta", "1b", 0, 0, 0.5], ["Ta", "1c", 0.5, 0.5, 0], ["Nb", "4i", 0, 0.5, 0.2393], ["Sn", "1d", 0.5, 0.5, 0.5]]}}, "notes_on_the_results": {"notes": ["No lower state came from starting with parallel or opposed spins."]}, "run_times": {"relaxation_and_ground_state": ["The learned potential PET-MAD, first guess at the structure, which DFT may not use (8 atoms): 19 s on 4 vCPUs (Intel Xeon).", "r²SCAN single point, 11 runs (8 atoms): from 7 s to 18 s (both of those: 216 k-points, spin-polarised, light settings) on 4 vCPUs, summing to 2.1 min.", "r²SCAN relaxation (8 atoms, 256 k-points, 4 steps): 11 s on 4 vCPUs (Intel Xeon).", "r²SCAN relaxation (8 atoms, 576 k-points, 4 steps): 8 s on 16 vCPUs (AMD EPYC).", "r²SCAN single point with band energies (8 atoms, 294 k-points, bands at 157 k-points): 15 s on 4 vCPUs (AMD EPYC).", "r²SCAN single point with density of states (8 atoms, 108 k-points, 864-point k-mesh for the density of states): 8 s on 4 vCPUs (Intel Xeon).", "r²SCAN+SOC single point with density of states (8 atoms, 108 k-points, 864-point k-mesh for the density of states): 13 s on 16 vCPUs (AMD EPYC).", "Together these used 17 vCPU-minutes."]}}